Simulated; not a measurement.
{"formula": "Ba2Ni2Cu", "space_group": "Immm", "property": "Bader charges", "method": {"name": "r²SCAN, with Bader's analysis of the density", "program": "our DFT code", "known_error": "In our tests on over 100 crystals, our DFT code's and VASP's mean charges of an element differed by 0.01 e in the median, and by about 0.3 e at most, in perchlorates, where our DFT code's match a calculation with all the electrons."}, "notes": ["A Bader charge is not an oxidation state: in a salt it's usually smaller, and in an alloy it also counts how the atoms share the space.", "Our own script averages the atoms' charges, and gives any maximum of the density on a bond between two like atoms of a non-metal or metalloid to those atoms.", "Electrons between the atoms, as in an electride, count as an atom's unless the density has a maximum there."], "caution": "The crystal's structure or ground state is in some doubt; see the notes after the results.", "values": {"mean_charges_e": {"Ba": 1.03, "Ni": -0.76, "Cu": -0.53}, "mean_basin_volumes_Å3": {"Ba": 27.4, "Ni": 21.1, "Cu": 20.7}}, "structure": {"cell": {"a": 4.381, "b": 5.651, "c": 9.513}, "sites": [["Ba", "4i", 0, 0, 0.3135], ["Ni", "4g", 0, 0.2053, 0], ["Cu", "2b", 0, 0.5, 0.5]], "relaxed_in": "r²SCAN", "starting_structure": "a guess, made by putting other elements into a known structure and scaling its cell"}, "ground_state": {"method": "r²SCAN", "program": "our DFT code", "energy_above_hull_meV_per_atom": 114, "magnetic_order": "none"}, "notes_on_the_results": {"notes": ["The remaining notes are on the crystal's structure and ground state.", "Another structure of this formula, one from Alexandria in space group R-3m, lies 110 meV per atom below the crystal."]}, "run_times": {"this_property": ["Our DFT code, r²SCAN single point with Bader charges (5 atoms, 784 k-points): 47 s on 4 vCPUs (Intel Xeon)."]}}